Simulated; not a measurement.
{"formula": "TiPdIn", "space_group": "P6_3/mmc", "property": "orbital make-up of the electronic states", "method": {"name": "r²SCAN, with Löwdin's projections of the states", "program": "our DFT code", "known_error": "In our tests on 61 crystals, our DFT code and VASP agreed within 0.05 eV on a centre and 1 point on a share nine times in ten, but another choice of orbitals often changes a share by 10 to 60% of itself, and typically moves a centre by 0.1 eV, or by 0.3 for an early metal's d and 0.7 for a metal's p."}, "notes": ["Our DFT code projects the states on free atoms' orbitals, made orthogonal by Löwdin's method, and our own script averages over energy, so counts and shares are approximate.", "A shell's centre is the mean energy of the middle 80% of its filled states, over all its element's atoms, and its marks are the means around their 10% and 90% points. Its count includes its share of the bonds, so a formally empty shell has one too.", "Energies are from the Fermi level, and states are counted down to −12 eV, or −17 for Ti 3d, In 5s and In 5p. A shell may have gaps between its marks, so its centre is a mean and needn't be a level. Weight in a distant band can pull a mark far out, and the centre too.", "Densities of states are of both spins, and are converged to about 5%, except beside narrow peaks and in dips. Those at the Fermi level are averaged over about 0.1 eV, so beside a steep edge they take in its tail.", "The rest of the states lies in shells that aren't named, such as most elements' outer s, or in no orbital, as between the atoms. Most metals' empty p shells aren't projected on, so their neighbours' counts and shares take in part of that weight.", "These states are calculated without spin–orbit coupling, which would split In 5p."], "caution": "The crystal's structure or ground state is in some doubt; see the notes after the results.", "structure": {"cell": {"a": 4.621, "c": 5.642}, "sites": [["Ti", "2a", 0, 0, 0], ["Pd", "2c", "1/3", "2/3", 0.25], ["In", "2d", "1/3", "2/3", 0.75]], "relaxed_in": "r²SCAN", "starting_structure": "a calculated one from the Alexandria database"}, "values": {"filled_shells": {"Ti 3d": {"electrons_per_atom": 2.8, "centre_eV": -1.62, "lower_mark_eV": -4.6, "upper_mark_eV": -0.3}, "Pd 4d": {"electrons_per_atom": 9.3, "centre_eV": -3.62, "lower_mark_eV": -4.8, "upper_mark_eV": -2.3}, "In 5s": {"electrons_per_atom": 1.2, "centre_eV": -6.34, "lower_mark_eV": -8.2, "upper_mark_eV": -2.0}, "In 5p": {"electrons_per_atom": 2.5, "centre_eV": -2.97, "lower_mark_eV": -5.9, "upper_mark_eV": -0.6}}, "states_at_the_fermi_level_per_eV_per_atom": 0.61, "mean_states_per_eV_per_atom_in_ranges_from_the_fermi_level": {"−1.5 to 0 eV": 0.68, "−0.3 to 0 eV": 0.63, "0 to 0.3 eV": 0.72, "0 to 1.5 eV": 1.04}, "shares_at_the_fermi_level_percent": {"Ti 3d": 66, "In 5p": 16, "Pd 4d": 11, "In 5s": 2, "the rest": 5}, "states_at_the_fermi_level_per_eV_per_atom_of_its_element": {"Ti 3d": 1.21, "Pd 4d": 0.2, "In 5s": 0.029, "In 5p": 0.29}}, "ground_state": {"method": "r²SCAN", "program": "our DFT code", "energy_above_hull_meV_per_atom": 10, "magnetic_order": "antiferromagnetic"}, "notes_on_the_results": {"notes": ["Within 1.5 eV of the Fermi level the density of states, per eV and atom and averaged over about 0.1 eV, is highest (1.46) at +0.80 eV. Within 1.5 eV of the Fermi level it is lowest (0.40) at −0.55 eV.", "The remaining notes are on the crystal's structure and ground state.", "Only some starts reach its moments, and DFT often gives such a metal moments that the real one lacks, so this one's may not be real.", "In its magnetic order, a distortion shifts atoms by up to 0.03 Å, which is averaged out in the structure that is given."]}, "run_times": {"this_property": ["Our DFT code, r²SCAN single point with density of states (24 atoms, 128 k-points, 686-point k-mesh for the density of states, spin-polarised): 5.4 min on 16 vCPUs (AMD EPYC)."]}}